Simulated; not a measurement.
{"formula": "CH10AlFN2O6P2", "space_group": "Cmcm", "property": "Bader charges", "method": {"name": "r²SCAN+rVV10, with Bader's analysis of the density", "program": "our DFT code", "known_error": "In our tests on over 100 crystals, our DFT code's and VASP's mean charges of an element differed by 0.01 e in the median, and by about 0.3 e at most, in perchlorates, where our DFT code's match a calculation with all the electrons."}, "notes": ["Sites are numbered by element in the order of the structure's list, and are given only where an element's atoms differ by 0.05 e or more.", "A Bader charge is not an oxidation state: in a salt it's usually smaller, and in an alloy it also counts how the atoms share the space.", "Our own script averages the atoms' charges, and gives any maximum of the density on a bond between two like atoms of a non-metal or metalloid to those atoms.", "The remaining notes are on the crystal's structure and ground state.", "The gap in r²SCAN+rVV10 is typically 20 to 30% too narrow, by our tests."], "values": {"mean_charges_e": {"N": -1.24, "H": 0.43, "Al": 2.62, "C": -1.33, "P": 3.68, "O": -1.59, "F": -0.91}, "charges_of_unlike_sites_e": {"H1": 0.07, "H2": 0.53, "H3": 0.52, "H4": 0.51, "O1": -1.55, "O2": -1.61}, "mean_basin_volumes_Å3": {"N": 17.3, "H": 3.1, "Al": 3.1, "C": 12.8, "P": 3.4, "O": 16.8, "F": 13.5}}, "structure": {"cell": {"a": 16.613, "b": 7.374, "c": 7}, "sites": [["N", "8g", 0.1782, 0.238, 0.25], ["H", "8f", 0, 0.5167, 0.6261], ["H", "8g", 0.1764, 0.3792, 0.25], ["H", "8g", 0.2373, 0.1919, 0.25], ["H", "16h", 0.1477, 0.1944, 0.1301], ["Al", "4a", 0, 0, 0], ["C", "4c", 0, 0.5726, 0.25], ["P", "8g", 0.0885, 0.7166, 0.25], ["O", "8g", 0.1652, 0.6086, 0.25], ["O", "16h", 0.0807, 0.1639, 0.5701], ["F", "4c", 0, 0.0935, 0.25]], "relaxed_in": "r²SCAN+rVV10", "starting_structure": "a measured one from the Crystallography Open Database"}, "ground_state": {"method": "r²SCAN+rVV10", "program": "our DFT code", "energy_above_hull_meV_per_atom": 0, "magnetic_order": "none"}, "notes_on_the_results": {"notes": ["The basins leave out 5% of the cell, where the density is under 0.001 electrons per bohr³."]}, "run_times": {"this_property": ["Our DFT code, r²SCAN+rVV10 single point with Bader charges (46 atoms, 90 k-points): 21 s on 16 vCPUs (AMD EPYC)."]}}